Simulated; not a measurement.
{"formula": "FeTi3V2(PO4)6", "space_group": "R3", "property": "relaxed structure and formation energy", "method": {"name": "r²SCAN+U (U = 2.5 eV on Fe, 1.4 eV on Ti and 1 eV on V)", "program": "dft", "known_error": "On oxides and halides with a U in our tests, it missed measured formation enthalpies by 0.03 eV per atom and volumes by 1% on average. Its competing phases and elements may have used one too. Put on one zero, their energies agreed within 0.13 meV per atom in nine of ten, but about one magnetic run in fifty ended in another state."}, "notes": ["A learned potential took the relaxation's first steps, and DFT finished it. No distortion of lower symmetry was looked for, except any that an order of spins or orbitals brings, so the crystal may be unstable against one.", "The hull is built from a list of measured and predicted phases of these elements, in the same method. Most of those were relaxed by a learned potential and then loosely by DFT, which in a few left the potential's cell as it was.", "The energies of the metals with a U, and of O₂, F₂ and Cl₂, each have a shift that is fitted to measured formation enthalpies.", "A label such as Ti1 counts that element's sites, in the structure's order.", "The formation energy is relative to Fe's fitted energy, Ti's fitted energy, V's fitted energy, black P (measured enthalpies usually start from red P or else from white P, which lies higher) and O₂'s fitted energy.", "Our list of phases has no other structure of this formula, so none was compared.", "The relaxed crystal is itself among the listed phases, one from the Materials Project.", "In our tests on oxides, the gap in r²SCAN with a U missed measured ones by 0.5 eV on average, and was about as often too wide as too narrow.", "r²SCAN+U can choose the wrong magnetic order, or give one to a crystal that really has none."], "caution": "Some of these results are doubtful; see the notes after them.", "structure": {"cell": {"a": 8.609, "c": 20.574}, "sites": [["Fe", "3a", 0, 0, -0.0002], ["Ti", "3a", 0, 0, 0.2108], ["Ti", "3a", 0, 0, 0.5025], ["Ti", "3a", 0, 0, 0.715], ["V", "3a", 0, 0, 0.3583], ["V", "3a", 0, 0, 0.8587], ["P", "9b", 0.0372, 0.3701, 0.7716], ["P", "9b", 0.0432, 0.6718, 0.2738], ["O", "9b", -0.0017, 0.8082, 0.6687], ["O", "9b", 0.0043, 0.1904, 0.1651], ["O", "9b", 0.0204, 0.1831, 0.7818], ["O", "9b", 0.0195, 0.838, 0.2807], ["O", "9b", 0.1234, 0.4574, 0.7092], ["O", "9b", 0.1644, 0.6973, 0.2154], ["O", "9b", 0.1627, 0.6941, 0.5954], ["O", "9b", 0.1624, 0.4906, 0.1037]], "relaxed_in": "r²SCAN+U (U = 2.5 eV on Fe, 1.4 eV on Ti and 1 eV on V)", "before_relaxation": {"source": "a calculated one from the Materials Project", "space_group": "R3", "cell": {"a": 8.704, "c": 20.749}, "sites": [["Fe", "3a", 0, 0, 0], ["Ti", "3a", 0, 0, 0.2115], ["Ti", "3a", 0, 0, 0.5013], ["Ti", "3a", 0, 0, 0.7143], ["V", "3a", 0, 0, 0.3575], ["V", "3a", 0, 0, 0.8578], ["P", "9b", 0.0383, 0.3714, 0.772], ["P", "9b", 0.0404, 0.6684, 0.2733], ["O", "9b", 0.0038, 0.8114, 0.6678], ["O", "9b", 0.0045, 0.1917, 0.1665], ["O", "9b", 0.0166, 0.1827, 0.7818], ["O", "9b", 0.0217, 0.8371, 0.281], ["O", "9b", 0.13, 0.4588, 0.7106], ["O", "9b", 0.156, 0.6861, 0.2137], ["O", "9b", 0.1619, 0.6874, 0.5957], ["O", "9b", 0.1653, 0.4871, 0.1019]]}}, "values": {"formation_energy_eV_per_atom": -2.66, "energy_above_hull_meV_per_atom": 24, "band_gap_eV": 0.53, "gap_is_direct": false, "least_direct_gap_eV": 0.67, "density_g_per_cm3": 3.29, "volume_Å3_per_atom": 12.23, "magnetic_order": "ferromagnetic", "kind_of_order_is_decided_in_this_method": false, "net_moment_μB_per_formula_unit": 10.0, "dimensions_of_bonding": 3, "is_polar": true, "nearest_neighbours_Å": {"P–O": 1.48, "Ti–O": 1.86, "Fe–O": 2.01, "V–O": 2.15}, "neighbours": {"Fe": "6 O (3 at 2.01 and 3 at 2.17 Å) [FeO₆ octahedron, angles 79 to 102°]", "Ti1 and Ti3": "6 O at 1.87 to 2.07 Å [TiO₆ octahedron, uneven bonds, angles 77 to 97°]", "Ti2": "6 O (3 at 1.86 and 3 at 2.01 Å) [TiO₆ octahedron, angles 80 to 97°]", "V1": "6 O (3 at 2.18 and 3 at 2.21 Å)", "V2": "6 O (3 at 2.15 and 3 at 2.18 Å) [VO₆ octahedron, angles 73 to 104°]", "P1 and P2": "4 O at 1.48 to 1.56 Å", "O1, O2 and O6": "1 P at 1.53 to 1.55 Å and 1 Ti at 1.86 to 1.90 Å (P–O–Ti 155 to 157°)", "O3, O4 and O8": "1 P at 1.55 to 1.56 Å, 1 Ti at 2.01 to 2.07 Å and 1 V at 2.18 to 2.21 Å", "O5": "1 P at 1.48 Å and 1 Fe at 2.01 Å (P–O–Fe 146°)", "O7": "1 P at 1.51 Å, 1 V at 2.15 Å and 1 Fe at 2.17 Å"}, "shortest_distances_of_other_pairs_Å": {"Fe–V": 2.9, "Ti–V": 2.96}, "lowest_mixture_of_other_formulas": [{"formula": "TiPO4", "space_group": "Cmcm", "share_of_atoms": 0.333, "formation_energy_eV_per_atom": -2.883, "structure_is_from": "the Materials Project"}, {"formula": "VPO4", "space_group": "Cmcm", "share_of_atoms": 0.333, "formation_energy_eV_per_atom": -2.574, "structure_is_from": "the Materials Project"}, {"formula": "FeTi4(PO4)6", "space_group": "R-3", "share_of_atoms": 0.243, "formation_energy_eV_per_atom": -2.76, "structure_is_from": "the Materials Project"}, {"formula": "Fe3(PO4)2", "space_group": "P2_1/c", "share_of_atoms": 0.09, "formation_energy_eV_per_atom": -2.156, "structure_is_from": "the Materials Project"}], "energy_above_that_mixture_meV_per_atom": 24}, "notes_on_the_results": {"notes": ["Through its 6 O, Fe shares a face with 1 V, and corners with 6 P. Through its 6 O, each Ti shares a face with 1 V, and corners with 6 P. Through its 6 O, V1 shares faces with 2 Ti, and corners with 6 P. Through its 6 O, V2 shares faces with 1 Fe and 1 Ti, and corners with 6 P. Through its 4 O, each P shares corners with 1 Fe, 3 Ti and 2 V.", "The magnetic order is undecided, since the lowest states are too close to rank with confidence.", "Occupations of the d shells' natural orbitals, out of 1 for each spin, with U = 2.5 eV on Fe and 1.4 eV on Ti and 1 eV on V: Fe, majority 1.00 × 2, 0.99 × 3 and minority 0.94, 0.10 × 2, 0.03 × 2; Ti1, majority 0.26 × 2, 0.18 × 2, 0.15 and minority 0.26 × 2, 0.18, 0.17 × 2; Ti2, majority 0.27 × 2, 0.18 × 2, 0.16 and minority 0.27 × 2, 0.17 × 2, 0.14; Ti3, majority 0.27 × 2, 0.20, 0.18 × 2 and minority 0.26 × 2, 0.16 × 2, 0.13. Other sites are left out.", "The electrons with a U may settle in several states, and this is the lowest that a search found in this cell.", "The band gap runs from the top of the valence bands at the zone-boundary point k = (0, 0.5, 1) in the minority spin to the bottom of the conduction bands at Γ in the other. The least direct gap within one spin lies at Γ. Here k is in the reciprocal axes of the conventional cell."]}, "run_times": {"relaxation_and_ground_state": ["The learned potential PET-OMat, first guess at the structure, which DFT may not use (36 atoms): 13 s on 4 vCPUs (Intel Xeon).", "r²SCAN+U single point, 25 runs (spin-polarised): from 17 s (36 atoms, 50 k-points, light settings) to 6.5 min (72 atoms, 64 k-points) on 16 vCPUs (AMD EPYC), summing to 31 min.", "r²SCAN+U single point, 2 runs (36 atoms, 16 k-points, spin-polarised, light settings): 26 s each on 4 vCPUs (AMD EPYC).", "r²SCAN+U search for the lowest filling of the orbitals, 2 runs (36 atoms, 9 k-points, spin-polarised, light settings): 35 s to 4.4 min each on 4 vCPUs (AMD EPYC).", "r²SCAN+U relaxation, 4 runs (spin-polarised): from 54 s (36 atoms, 50 k-points, 7 steps) to 3.7 min (72 atoms, 24 k-points, 10 steps) on 16 vCPUs (AMD EPYC), summing to 6.9 min.", "r²SCAN+U single point (36 atoms, 50 k-points, light settings): 39 s on 16 vCPUs (AMD EPYC).", "r²SCAN+U single point with band energies, 2 runs (36 atoms, 128 k-points, spin-polarised): 68 s (bands at 22 k-points) and 1.7 min (bands at 71 k-points) on 16 vCPUs (AMD EPYC).", "Together these used 12 vCPU-hours."]}}